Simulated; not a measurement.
{"formula": "B4O5F2", "space_group": "C2/m", "property": "orbital make-up of the electronic states", "method": {"name": "r²SCAN+rVV10, with Löwdin's projections of the states", "program": "our DFT code", "known_error": "In our tests on 61 crystals, our DFT code and VASP agreed within 0.05 eV on a centre and 1 point on a share nine times in ten, but another choice of orbitals often changes a share by 10 to 60% of itself, and typically moves a centre by 0.1 eV, or by 0.3 for an early metal's d and 0.7 for a metal's p."}, "notes": ["Our DFT code projects the states on free atoms' orbitals, made orthogonal by Löwdin's method, and our own script averages over energy, so counts and shares are approximate.", "A shell's centre is the mean energy of the middle 80% of its filled states, over all its element's atoms, and its marks are the means around their 10% and 90% points. Its count includes its share of the bonds, so a formally empty shell has one too.", "What a shell has below the lowest energy that is counted, as in the 2s bands of N, O and F, is left out, so its count can be short.", "Energies are from the valence-band top, and states are counted down to −12 eV. A shell may have gaps between its marks, so its centre is a mean and needn't be a level. Weight in a distant band can pull a mark far out, and the centre too.", "The shares of the highest filled and the lowest empty state are means over any states that are degenerate with them. Those within 0.3 eV can differ, since a flatter band nearby can outweigh that state.", "The rest of the states lies in shells that aren't named, such as most elements' outer s, or in no orbital, as between the atoms.", "The remaining notes are on the crystal's structure and ground state.", "The gap in r²SCAN+rVV10 is typically 20 to 30% too narrow, by our tests."], "structure": {"cell": {"a": 10.336, "b": 4.72, "c": 6.924, "beta": 133.95}, "sites": [["B", "4i", 0.0323, 0, 0.8412], ["B", "4i", 0.4807, 0, 0.7446], ["O", "2a", 0, 0, 0], ["O", "8j", 0.0526, 0.2495, 0.7635], ["F", "4i", 0.3299, 0, 0.6958]], "relaxed_in": "r²SCAN+rVV10", "starting_structure": "a calculated one from the Alexandria database"}, "values": {"filled_shells": {"B 2p": {"electrons_per_atom": 1.0, "centre_eV": -5.31, "lower_mark_eV": -8.1, "upper_mark_eV": -2.5}, "O 2p": {"electrons_per_atom": 4.9, "centre_eV": -3.37, "lower_mark_eV": -8.2, "upper_mark_eV": -0.7}, "F 2p": {"electrons_per_atom": 5.5, "centre_eV": -4.33, "lower_mark_eV": -6.5, "upper_mark_eV": -1.9}}, "shares_within_0.3_eV_of_the_valence_band_top_percent": {"O 2p": 98, "B 2p": 1, "the rest": 1}, "shares_within_0.3_eV_of_the_conduction_band_bottom_percent": {"B 2p": 87, "O 2p": 6, "F 2p": 3, "the rest": 4}, "shares_of_the_highest_filled_state_percent": {"O 2p": 99, "the rest": 1}, "shares_of_the_lowest_empty_state_percent": {"B 2p": 88, "O 2p": 5, "F 2p": 3, "the rest": 5}}, "ground_state": {"method": "r²SCAN+rVV10", "program": "our DFT code", "energy_above_hull_meV_per_atom": 74, "magnetic_order": "none"}, "run_times": {"this_property": ["Our DFT code, r²SCAN+rVV10 single point with density of states (11 atoms, 7×7×7 k-mesh, 14×14×14 k-mesh for the density of states): 20 s on 16 vCPUs (AMD EPYC)."]}}